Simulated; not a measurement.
{"formula": "Cs2Hg3S4", "space_group": "Ibam", "property": "relaxed structure and ground state", "method": {"name": "BLYP", "program": "dft", "in_general": "The crystal is relaxed with density functional theory in a plane-wave PAW code, using BLYP, a GGA functional, with spin. DFT starts from a learned potential's guess (PET-MAD or PET-OMat) where that lies near the starting structure, and from the starting structure too where the guess goes far. A few collinear magnetic orders are tried wherever a moment survives, and the relaxation keeps the starting symmetry unless such an order lowers it. All this is at 0 K, for perfectly ordered crystals, without zero-point energy, spin–orbit coupling, a Hubbard U or long-range dispersion forces."}, "structure": {"cell": {"a": 6.637, "b": 12.554, "c": 14.994}, "sites": [["Cs", "8j", 0.243, 0.3758, 0], ["Hg", "4a", 0, 0, 0.25], ["Hg", "8g", 0, 0.3541, 0.25], ["S", "16k", 0.2295, 0.1262, 0.1446]], "relaxed_in": "BLYP", "starting_structure": "a measured one from the Crystallography Open Database", "before_relaxation": {"space_group": "Ibam", "cell": {"a": 6.278, "b": 11.601, "c": 14.431}, "sites": [["Cs", "8j", 0.2418, 0.3788, 0], ["Hg", "4a", 0, 0, 0.25], ["Hg", "8g", 0, 0.3402, 0.25], ["S", "16k", 0.2205, 0.1316, 0.143]]}}, "values": {"volume_Å3_per_atom": 34.7, "density_g_per_cm3": 5.29, "formation_energy_eV_per_atom": -0.5, "band_gap_eV": 1.55, "least_direct_gap_eV": 1.59, "magnetic_order": "none"}, "measured": ["Measured at 293 K: a = 6.278 Å, b = 11.601 Å and c = 14.431 Å (Islam et al., Chemistry of Materials, 2014; COD 4002165). The relaxed volume is 18.9% larger. In the measured cell, the relaxed fractional coordinates put every atom within 0.17 Å of its measured place."], "notes_on_the_results": {"notes": ["Relaxed Cs₂Hg₃S₄: space group Ibam, 18 atoms in the primitive cell, 34.70 Å³ per atom, 5.29 g/cm³", "Neighbours: Cs has 8 S at 3.81 to 4.04 Å [CsS₈ cube]. Hg1 has 4 S at 2.71 Å [HgS₄ tetrahedron]. Hg2 has 2 S at 2.40 Å (168° apart) [2 more S at 3.61 Å]. S has 2 Hg at 2.40 and 2.71 Å (96° apart) and 4 Cs at 3.81 to 4.04 Å. The shortest Hg–Hg distance is 3.66 Å.", "Formation energy: −0.500 eV per atom, from bcc Cs (space group Im-3m), solid Hg (space group R-3m) and orthorhombic S₈ (space group Fddd).", "Magnetism: no moments survive from a start with parallel spins.", "Band gap (BLYP): 1.55 eV, indirect, from a point near k = (0.42, 0.25, 0) to Γ. The least direct gap is 1.59 eV, at Γ. Here k is in the reciprocal axes of the conventional cell."]}, "run_times": {"this_calculation": ["BLYP single point, 2 runs (18 atoms): 20 s (24 k-points, spin-polarised) and 24 s (81 k-points) on 4 vCPUs (AMD EPYC).", "BLYP relaxation, 2 runs (18 atoms, 24 k-points): 16 s (2 steps) and 25 s (6 steps) on 4 vCPUs (AMD EPYC).", "BLYP single point with band energies (18 atoms, 24 k-points, bands at 31 k-points): 7 s on 16 vCPUs (AMD EPYC).", "BLYP single point with band energies (18 atoms, 24 k-points, bands at 14 k-points): 15 s on 4 vCPUs (AMD EPYC).", "Together these used 8.5 vCPU-minutes."]}}